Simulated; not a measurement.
{"formula": "W3B", "space_group": "Cmcm", "property": "surface energy and work function", "of": {"face": "(0 0 1)", "terminations": ["WB, with W at 1.42 Å beneath it as cut", "W, with W at 0.85 Å beneath it as cut"]}, "method": {"name": "r²SCAN on a slab", "program": "dft", "known_error": "In our r²SCAN tests, work functions were 0.2 eV too low on average and up to 0.7 (37 faces of 16 crystals), and five elements' mean surface energies within 21% of measurement; compounds' are untested."}, "notes": ["The surface stress is rough: in our test on one face of a metal, it went from 0.8 to 1.9 N/m with the mesh and the thickness.", "The cut breaks 41.7 W–W (2.83 to 3.07 Å) and 20.8 W–B (2.30 to 2.49 Å) bonds per nm², for the two new faces together.", "The slab's two sides differ, so its energy and stress are their means, and any pair of numbers is in the order of the terminations.", "The slab is bare and stoichiometric. A learned potential (PET-OMat) chose its cut and starting positions, from which r²SCAN relaxed it, with its middle held. A reconstruction may have been missed, and no other thickness was tried.", "The values leave out spin–orbit coupling."], "values": {"mean_surface_energy_J_per_m2": 3.63, "work_function_eV": [4.31, 4.4], "mean_tensile_surface_stress_averaged_over_directions_N_per_m": 1.7, "outer_atoms_move_out_from_slab_middle_A": [{"W": -0.2, "B": -0.14}, {"W": -0.18}]}, "structure": {"cell": {"a": 3.122, "b": 9.219, "c": 7.377}, "sites": [["W", "4c", 0, 0.0607, 0.25], ["W", "8f", 0, 0.356, 0.0573], ["B", "4c", 0, 0.7559, 0.25]], "relaxed_in": "r²SCAN", "starting_structure": "a calculated one from the Alexandria database", "slab": {"atoms": 16, "thickness_A": 14.8, "surface_cell": {"a": 3.12, "b": 4.87, "gamma": 71.3}}}, "ground_state": {"method": "r²SCAN", "program": "dft", "energy_above_hull_meV_per_atom": 77, "magnetic_order": "none"}, "run_times": {"this_property": ["The learned potential PET-OMat, first guess at the structure, which DFT may not use (8 atoms): 9 s on 4 vCPUs (Intel Xeon).", "The learned potential PET-OMat, screening and relaxations of candidate slabs, 3 runs (at most 112 atoms): from 26 s (1 face) to 3.4 min (13 faces) on 16 vCPUs, summing to 4.4 min.", "r²SCAN relaxation in a fixed cell (24 atoms, 60 k-points, cell with vacuum, 5 steps): 63 s on 4 vCPUs (AMD EPYC).", "r²SCAN single point, 2 runs: 39 s (8 atoms, 2,160 k-points) and 83 s (24 atoms, 144 k-points, cell with vacuum) on 4 vCPUs.", "r²SCAN relaxation in a fixed cell, 2 runs (cell with vacuum): 56 s (16 atoms, 144 k-points, 7 steps) and 75 s (56 atoms, 20 k-points, 9 steps) on 16 vCPUs (Intel Xeon).", "r²SCAN single point, 4 runs: from 17 s (8 atoms, 2,916 k-points) to 49 s (56 atoms, 48 k-points, cell with vacuum) on 16 vCPUs, summing to 2.1 min.", "Together these used 2.5 vCPU-hours.", "These runs were for 3 cuts of its faces together."]}}